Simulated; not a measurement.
{"formula": "SrHfO3", "space_group": "Pnma", "property": "an insulator's band gap by Slater's half-occupation idea, a semilocal stand-in for GW", "method": {"name": "the DFT-1/2 method, starting from the crystal as relaxed in r²SCAN", "program": "VASP 6.6.1; Quantum ESPRESSO 7.5 for the free atoms' tabulated potentials", "run_in": "PBEsol-1/2", "in_general": "Ferreira, Marques and Teles's method (2008) adds to PBEsol the change in an atom's potential on losing half an electron, cut off to give the widest gap. It is self-consistent, without spin–orbit coupling. Against Tran and Blaha's measured gaps (2017), ours average 0.3 eV too wide for 32 semiconductors (at worst 1.0), and too narrow for five wide-gap oxides (0.5), seven wide-gap halides (1.0), and copper(I) oxide and halides (0.9). Quantum ESPRESSO's atomic code gives that change in the potential, and VASP the levels. Our own scripts trim the change, add it to the PAW data, choose the shells and radii, and find the band edges.", "caveats": ["Its base functional and its rule for d shells were kept here partly because the alternatives overshot measured gaps further, and this crystal may have been among those compared."]}, "values": {"band_gap_in_PBEsol-1/2_in_eV": 6.46, "excess_of_the_least_direct_gap_over_the_band_gap_in_PBEsol-1/2_in_eV": 0.06}, "structure": {"cell": {"a": 5.798, "b": 8.164, "c": 5.768}, "sites": [["Sr", "4c", 0.0264, 0.25, 0.4943], ["Hf", "4a", 0, 0, 0], ["O", "4c", 0.4849, 0.25, 0.5694], ["O", "8d", 0.2176, 0.5365, 0.7175]], "relaxed_in": "r²SCAN", "starting_structure": "a calculated one from the Materials Project"}, "notes_on_the_results": {"notes": ["Band gap in PBEsol-1/2, by VASP, on the structure that r²SCAN gave: 6.46 eV, indirect, from the zone-boundary point k = (0.5, 0, 0.5) to Γ. The least direct gap is 6.52 eV, at Γ. Here k is in the reciprocal axes of the conventional cell.", "In plain PBEsol, the valence top's projection on the atoms' orbitals is 91% O p. Half an electron was taken from O 2p.", "The radius was scanned on a coarser k-mesh, where plain PBEsol gives a gap of 4.14 eV. With O 2p's potential cut off at 1.24, 1.45 and 1.70 Å, the gap is 6.21, 6.46 and 6.15 eV, so 1.44 Å was taken, at the peak of a curve through those.", "With the correction, the projection is 93% O p at the valence top, and 85% Hf d at the conduction bottom.", "Band gap in r²SCAN itself, by our DFT code in the ground state: 4.78 eV, direct, at Γ."]}, "run_times": {"this_calculation": ["VASP, PBEsol-1/2 ground state and band-edge search, with the coarser runs that choose the correction (20 atoms, 36 k-points): 7.9 min on 16 vCPUs (AMD EPYC)."]}}